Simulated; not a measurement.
{"title": "Ge dissolved in CuAl₂", "series": ["Ge in intermetallic compounds, on a host atom's site", "Guests in CuAl₂, on the Al site", "Guests in CuAl₂, on the Cu site"], "method": "Plane-wave PAW DFT in our DFT code, in a neutral periodic cell of the ideal crystal, of fixed size, at 0 K, with no zero-point energy or spin–orbit coupling. The learned potential PET-MAD-S 1.6 proposed starting structures, and gives none of the values. r²SCAN relaxed them with quicker settings: a 2×2×2 k-mesh, a smearing of 0.2 eV, coarser grids, larger cores for a host's late metals, and plane waves that fade out around 390 eV. r²SCAN's energies are single points at those structures, on a 6×6×5 mesh (interpolated from a coarser one) with that cutoff at 450 eV and a search for lower electronic and magnetic states, and are extrapolated from a smearing of 0.1 eV to none. PBEsol, RPBE and optB86b-vdW gave single points on the coarse mesh, with spin only where r²SCAN has moments and with those structures stretched to each one's own lattice, and take r²SCAN's correction for the mesh.", "definitions": "A solution energy is that of putting one guest atom in the crystal, and is positive where that costs energy. The guest comes from diamond-cubic Ge. A removed host atom goes to a reservoir at either of two limits. Each is where the host meets that pure element (face-centred cubic Cu; face-centred cubic Al) or, if that comes first, where the other element's vacancies cost nothing. Each method has its own limits, which are named as in r²SCAN. These are outer bounds, which ignore antisites, the host's other compounds and any that the guest would form. A relaxation volume is by how much the defect would swell the crystal at a fixed shape (which the bulk modulus also assumes), from the cell's pressure. The strain energy is roughly what that swelling would take off the solution energy, and hasn't been taken off. A route's highest saddle includes the making of any vacancy, and so is its activation energy in equilibrium, along its easiest direction. Routes and sites that aren't listed aren't compared, and may be lower.", "known_errors": "These solution energies haven't been checked against measurements. In compounds, activation energies were on average 51% off the measured ones, and 9 of 10 were too high. That misses our mark for the values. In tests, a final mesh 1.6 times as dense moved 9 solution energies by 0.03 eV on average (0.9% of their size, and 0.06 eV at most). Cells of twice the size moved 15 solution energies by 0.05 eV on average (1.4% of their size, and 0.19 eV at most). VASP in our DFT code's place moved 9 solution energies by 0.01 eV on average (0.3% of their size, and 0.03 eV at most).", "host": {"name": "CuAl₂", "structure": "the θ phase", "space_group": "I4/mcm (140)", "r²SCAN lattice constants, Å": [6.001, 6.001, 4.801], "r²SCAN bulk modulus, GPa": 114, "supercell": "96 sites, at least 12 Å from their images", "formation energy, eV per atom": {"r²SCAN": -0.16, "PBEsol": -0.17, "RPBE": -0.15, "optB86b-vdW": -0.16}, "r²SCAN mean Bader charges, e": {"Cu": -2.1, "Al": 1.06}, "r²SCAN chemical potentials, in eV from the pure elements'": {"Cu-rich": {"Cu": 0.0, "Al": -0.24}, "Al-rich": {"Cu": -0.48, "Al": 0.0}}}, "sites": {"on the Cu site": {"solution energy, eV": {"against pure Cu": {"r²SCAN": 1.29, "PBEsol": 1.01, "RPBE": 1.02, "optB86b-vdW": 0.99}, "Cu-rich": {"r²SCAN": 1.29, "PBEsol": 1.01, "RPBE": 1.02, "optB86b-vdW": 0.99}, "Al-rich": {"r²SCAN": 0.81, "PBEsol": 0.48, "RPBE": 0.56, "optB86b-vdW": 0.51}}, "agreement": "r²SCAN, PBEsol, RPBE and optB86b-vdW put its value against pure Cu from 0.99 to 1.29 eV, a spread of 23% of r²SCAN's value.", "in r²SCAN": {"guest's nearest atoms' distances, Å": {"Cu": [2.39, 2.39], "Al": [2.69, 2.69, 2.69, 2.69, 2.69, 2.69, 2.69, 2.69]}, "guest's Bader charge, e": -1.92, "guest's Bader volume, Å³": 24.4, "guest's moment, μB": 0.0, "relaxation volume, Å³": 8.3, "those distances in the perfect crystal, Å": {"Cu": [2.4, 2.4], "Al": [2.56, 2.56, 2.56, 2.56, 2.56, 2.56, 2.56, 2.56]}, "guest's distance from the site, Å": 0.0, "largest move of a host atom, Å": 0.13, "strain energy of the fixed cell, eV": 0.02, "atoms around the guest (x y z from it, Å)": "Cu 0.00 0.00 -2.39; Cu 0.00 0.00 2.39; Al -0.98 2.16 1.26; Al 2.16 -0.98 -1.26; Al 0.98 -2.16 1.26; Al -2.16 0.98 -1.26; Al 0.99 2.15 -1.27; Al -2.15 -0.99 1.27; Al -0.99 -2.16 -1.27; Al 2.16 0.99 1.27"}}, "on the Al site": {"solution energy, eV": {"against pure Al": {"r²SCAN": 0.56, "PBEsol": 0.27, "RPBE": 0.38, "optB86b-vdW": 0.33}, "Cu-rich": {"r²SCAN": 0.32, "PBEsol": 0.01, "RPBE": 0.15, "optB86b-vdW": 0.09}, "Al-rich": {"r²SCAN": 0.56, "PBEsol": 0.27, "RPBE": 0.38, "optB86b-vdW": 0.33}}, "agreement": "r²SCAN, PBEsol, RPBE and optB86b-vdW put its value against pure Al from 0.27 to 0.56 eV, a spread of 52% of r²SCAN's value.", "in r²SCAN": {"guest's nearest atoms' distances, Å": {"Cu": [2.57, 2.57, 2.57, 2.57], "Al": [2.6, 2.88, 2.88, 3.08, 3.08, 3.08, 3.08, 3.22, 3.22, 3.27, 3.27]}, "guest's Bader charge, e": -0.64, "guest's Bader volume, Å³": 19.7, "guest's moment, μB": 0.0, "relaxation volume, Å³": 1.4, "those distances in the perfect crystal, Å": {"Cu": [2.56, 2.56, 2.56, 2.56], "Al": [2.7, 2.85, 2.85, 3.07, 3.07, 3.07, 3.07, 3.19, 3.19, 3.19, 3.19]}, "guest's distance from the site, Å": 0.07, "largest move of a host atom, Å": 0.05, "strain energy of the fixed cell, eV": 0.0, "atoms around the guest (x y z from it, Å)": "Cu -0.91 -2.08 1.20; Cu 2.08 0.91 -1.20; Cu -0.91 -2.08 -1.20; Cu 2.08 0.91 1.20; Al -1.84 1.84 0.00; Al 1.13 -1.13 -2.40; Al 1.13 -1.13 2.40; Al 0.04 1.88 -2.44; Al -1.88 -0.04 2.44; Al 0.04 1.88 2.44; Al -1.88 -0.04 -2.44; Al 1.17 3.00 0.00; Al -3.00 -1.17 0.00; Al 3.06 -1.15 0.00; Al 1.15 -3.06 0.00"}}}, "compared": {"Cu-rich": {"lowest of these sites": {"r²SCAN": "Al site", "PBEsol": "Al site", "RPBE": "Al site", "optB86b-vdW": "Al site"}, "each route's highest saddle over the guest on its lowest site, eV": {"by Al vacancies": {"r²SCAN": 1.67, "PBEsol": 1.88, "RPBE": 1.57, "optB86b-vdW": 1.66}}}, "Al-rich": {"lowest of these sites": {"r²SCAN": "Al site", "PBEsol": "Al site", "RPBE": "Al site", "optB86b-vdW": "Al site"}, "each route's highest saddle over the guest on its lowest site, eV": {"by Al vacancies": {"r²SCAN": 1.91, "PBEsol": 2.14, "RPBE": 1.8, "optB86b-vdW": 1.9}}}}, "run_times": ["r²SCAN relaxation of the perfect supercell, in our DFT code (96 atoms): 31 s on 16 vCPUs (AMD EPYC).", "r²SCAN single points at the full cutoff, on the fine mesh with a search for lower electronic states, and on the coarse mesh, in our DFT code, 3 runs (96 atoms): 288 to 493 s each on 16 vCPUs (AMD EPYC, Intel Xeon).", "single points in PBEsol, RPBE, optB86b-vdW, in our DFT code, 3 runs (96 atoms): 53 to 66 s each on 8 vCPUs (AMD EPYC).", "relaxations of a reference crystal or molecule in each functional, in our DFT code, 8 runs (1 to 8 atoms): 5 to 119 s each on 8 vCPUs (AMD EPYC).", "a search for single sites' forms with the learned potential PET-MAD-S 1.6, which only proposes structures, 2 runs (96 atoms): 47 to 53 s each on 4 vCPUs (Intel Xeon).", "r²SCAN relaxations of one site, in our DFT code, 2 runs (96 atoms): 25 to 41 s each on 8 vCPUs (AMD EPYC, Intel Xeon)."]}